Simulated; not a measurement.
{"formula": "ZnSnAs2", "space_group": "I-42d", "property": "Mössbauer parameters", "of": {"nucleus": "119Sn"}, "method": {"name": "r²SCAN+rVV10", "program": "dft", "known_error": "In our tests its isomer shifts missed 27 measured ones by 0.12 mm/s on average, and its splittings were typically a quarter off, and too large for tin(II)."}, "notes": ["The parameters are for atoms at rest. The splitting has the sign of eQVzz, for the excited nucleus's tabulated quadrupole moment Q of −132 mb (Stone, IAEA, INDC(NDS)-0833, 2021).", "The isomer shift is against CaSnO₃ or SnO₂, from the density at the nucleus by a straight line that is fitted to measured shifts. How well it ranks similar crystals hasn't been tested.", "Spin–orbit coupling is left out, which can move the gradients at and beside Sn. In our tests it moved some heavy elements' by next to nothing, and Bi's in Bi₂Se₃ by over half.", "The remaining notes are on the crystal's structure and ground state.", "The ground state's two gaps alone don't show whether spin–orbit coupling has inverted the bands."], "caution": "The crystal's structure or ground state is in some doubt; see the notes after the results.", "structure": {"cell": {"a": 5.84, "c": 11.715}, "sites": [["Zn", "4a", 0, 0, 0], ["Sn", "4b", 0, 0, 0.5], ["As", "8d", 0.2262, 0.25, 0.125]], "relaxed_in": "r²SCAN+rVV10", "starting_structure": "a measured one from the Crystallography Open Database"}, "values": {"sites": {"Sn": {"isomer_shift_mm_per_s": 1.8, "quadrupole_splitting_mm_per_s": -0.03, "Vzz_1e21_V_per_m2": 0.39, "asymmetry": 0, "Vzz_axis": "along c"}}}, "ground_state": {"method": "r²SCAN+rVV10", "program": "dft", "energy_above_hull_meV_per_atom": 0, "magnetic_order": "none"}, "notes_on_the_results": {"notes": ["By Löwdin's projections, Sn's valence shell holds 1.31 s and 2.22 p electrons, of which the p orbital along the axis of Vzz holds 0.74 electrons, and the two across it 0.74 each on average. These counts move charge from anions to cations, so they compare only between sites with like neighbours, and to about 0.03 electron. So small an imbalance says little about the gradient. In a few test crystals an s electron was worth about +3.6 mm/s of shift, and a p electron −0.4.", "The remaining notes are on the crystal's structure and ground state.", "In r²SCAN+rVV10, a gap as narrow as this crystal's is often half the real one, or less."]}, "run_times": {"this_property": ["r²SCAN+rVV10 single point with electric field gradients (8 atoms, 200 k-points): 14 s on 4 vCPUs (AMD EPYC).", "r²SCAN+rVV10 single point (8 atoms, 200 k-points): 14 s on 4 vCPUs (AMD EPYC).", "Together these used 1.9 vCPU-minutes."]}}